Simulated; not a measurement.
{"material": "amorphous SiO₂/largely crystalline HfO₂ with an oxide layer of 75% P and 25% Al", "family": "dipole layers between amorphous silica and largely crystalline hafnia", "design": {"dopant": "P", "codopant": "Al", "share": 25}, "added_cations_1e14_per_cm2": {"Al": 1.81, "P": 5.44}, "method": "Learned potentials made this structure. NEP89 quenched the two films, and PET-MAD relaxed them, and then, with every mass set to 25 u, melted the middle of the stack at 5000 K, held it at 3200 K for 4.5 ps, cooled it to 1400 K in 9 ps and then to 100 K, and relaxed it. r²SCAN in our DFT code at 500 eV (PAW, Γ point, dipole correction) then relaxed it for up to 12 steps, towards 0.12 eV/Å. Atoms tagged 0 stayed where the potentials put them, and those tagged 2 moved as one body. The undoped stacks' and crystalline oxides' values were calculated beforehand in our DFT code, with the same PAW files. A threshold shift is the vacuum step of a blank, which is the same stack with a layer of HfO₂, less this stack's. In trials with P alone, no chain of bonds joined the silica to the hafnia in 3 of 16 cells. The shift of such a cell is that of two separate faces with the oxide between them, and not of a bonded gate stack.", "check_against_measurements": {"summary": "This method missed its check against measured shifts twice. At first, against the stack with no layer, only three of La, Al, Y, Mg and Sc had the right sign, where four were asked. The blank was brought in after that, and Ti, Ta, Sr and three lanthanides were tried, the last with Y standing in for them in the melt. Differences between layers were then 0.32 V off (root mean square), where 0.25 was allowed and predicting no change gives 0.44. Against the blank, ten of the 11 shifts were too negative, and two of the three measured as positive weren't reproduced. The most negative shift was about twice the largest reported for it, and for the four new elements with negative measured shifts, differences were no better than predicting none. So the check supports a large change's direction, and not its size. Most measured doses are unknown, and two values are inferred from abstracts. The other elements, and the gap, thickness and energy, are unchecked.", "properties": {"threshold shift": {"bar": "missed, with differences between layers 0.32 V off, where 0.25 was allowed and predicting no change gives 0.44, and two of three measured positive shifts not reproduced", "least_change_taken_as_resolved": "0.75 V"}}}, "limits": "There is no silicon channel, gate metal or fixed charge, and the layer was put at the interface by hand. The potentials have no explicit long-range electrostatics. PET-MAD's energies favour large dipoles more than r²SCAN's do, so it probably exaggerates differences between layers. The slab's free faces can set its gap. The melt's height is fixed by an assumed volume for each oxide, which the added thickness mostly repeats.", "zero_of_the_shifts": "The blank only adds HfO₂ to HfO₂, which should shift nothing, yet its vacuum step lies 0.26 ± 0.05 V from that of the stack with no layer, for an unknown cause. So the zero of these shifts is unsure by about that much, and those from the blank were mostly more negative than the measured ones.", "cells": 126, "threshold_shift_V": {"mean": -0.291, "standard_error": 0.093}, "added_thickness_angstrom": {"mean": 3.415, "standard_error": 0.029}, "slab_gap_r2SCAN_plus_HSE06_opening_eV": {"mean": 4.872, "standard_error": 0.088}, "energy_per_cation_from_crystalline_oxide_eV": {"mean": -0.634, "standard_error": 0.031}, "single_cells_shifts_V": [-1.74, -0.85, 1.16, -0.11, -0.5, -0.2, 0.01, -1.54, -1.28, -0.15, -0.16, -0.28, -1.01, 0.18, -1.03, -1.01, -1.18, 0.41, -0.77, -0.34, -0.7, 1.09, -0.67, 0.69, -0.0, -1.11, -0.46, 1.58, 2.2, 3.1, -0.37, -2.54, -1.32, 0.03, 0.31, -0.23, -0.52, -0.28, -0.86, -1.68, -0.49, -0.6, 1.15, 0.36, 0.23, -1.07, -0.3, -0.66, -2.38, -0.26, -0.53, -0.91, -1.17, 0.42, -0.87, 0.31, -0.56, -1.01, 0.92, -0.9, -0.99, -0.79, -2.2, 0.55, 0.91, 1.16, -0.96, 0.1, -2.11, 1.36, 0.62, 0.78, -1.18, -0.94, 0.79, -2.77, -1.36, -0.51, -2.45, 0.29, -0.76, -0.08, 0.32, -0.02, -0.56, -0.82, -1.55, 1.2, -0.39, 0.49, -0.07, 1.49, 0.73, 1.17, -1.42, -0.47, -0.83, -1.87, -1.51, -0.88, 0.49, -2.1, 0.66, 1.6, 0.6, -0.09, -1.09, 0.18, -0.32, 0.02, -0.62, -0.09, 1.34, 1.9, 0.48, -0.4, 0.33, 2.1, -1.36, -1.02, -0.31, -0.27, -0.31, -0.12, -0.64, -1.58], "report": "Means over 126 cells, each ± its standard error. Learned potentials melted, quenched and relaxed them, and r²SCAN relaxed their middles further.\nLeft out: 2 because the gap was under 0.2 eV.\nThreshold shift from the blank: −0.29 ± 0.09 V. Single cells scatter by 1.04 V, with quartiles of −0.95, −0.33 and +0.33 V.\nThat is a dipole of −0.11 ± 0.03 D for each added cation, counted positive where the hafnia's side is positive.\nFrom the stack with no layer, the shift would be −0.03 ± 0.10 V. The check against measurements didn't settle which zero is better.\nFormal ionic charges on the same atoms, with no electronic screening, would give −0.84 ± 0.28 V from the blank.\nIn 3 of the cells, HSE06 at fixed atoms moves the shift by −0.05 ± 0.03 V. That isn't included.\nMeasured with Al alone, in other stacks: +40 mV for each 10¹⁴/cm² (Suarez-Segovia et al., IEEE Electron Device Letters), and +0.12 V for 0.56 nm of its oxide (Zheng et al., IEEE Transactions on Electron Devices, 2022).\nNo measured shift was compared for P.\nAl: effective coordination number 4.1, with Al–O bonds of 1.78 Å. Of its oxygens, 18% also bind Si and 39% Hf. Its depths have a standard deviation of 1.9 Å.\nP: effective coordination number 3.9, with P–O bonds of 1.54 Å. Of its oxygens, 14% also bind Si and 59% Hf. Its depths have a standard deviation of 1.7 Å.\nAgainst the stack with no layer, Si–O–Si bridges change by +1.4 ± 0.2 a cell, and oxygens on just one Si by −2.6 ± 0.4. Against the blank, whose HfO₂ itself opens about two bridges, they change by +3.5 ± 0.2 and −6.8 ± 0.4.\nThickness added to the stack with no layer: +3.41 ± 0.03 Å. The melt was held 3.31 Å taller, by an assumed 45.5 Å³ for each added cation with its oxygen, so this thickness mostly repeats an input.\nGap of the whole slab: 4.87 ± 0.09 eV, against 5.09 in the blank. It is r²SCAN's mean of 3.83 eV, plus the 1.04 eV that HSE06 adds in 3 of the cells.\nIn r²SCAN the highest filled state lies 95% on O, with 27% in the two unmelted outer layers. In r²SCAN the lowest empty state lies 51% on Hf, 44% on O, with 67% in the two unmelted outer layers. A state's shares are as our DFT code divides it among the atoms, and another division would give other shares.\nEnergy to take in a cation from Al₂O₃ (space group 167, relaxed in r²SCAN in VASP) and P₂O₅ (space group 62, relaxed in r²SCAN in VASP): −0.63 ± 0.03 eV. It includes what the fast quench leaves in the glass.\nIn trials with P alone, no chain of bonds joined the silica to the hafnia in 3 of 16 cells. The shift of such a cell is that of two separate faces with the oxide between them, and not of a bonded gate stack.\nr²SCAN's root mean square force on the melted atoms was 0.22 eV/Å before it relaxed them. The largest force left in a cell has a median of 0.10 eV/Å, and is at most 3.56.", "run_times": ["melt and quench of 2 cells with the learned potential PET-MAD, 64 runs (170 atoms): 2,314 to 6,516 s each on 4 vCPUs (AMD EPYC, Intel Xeon).", "r²SCAN relaxation in our DFT code, 128 runs (170 atoms): 113 to 1,440 s each on 16 vCPUs (AMD EPYC, Intel Xeon).", "HSE06 single point in our DFT code, 3 runs (170 atoms): 576 to 967 s each on 16 vCPUs (AMD EPYC, Intel Xeon)."]}